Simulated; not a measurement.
{"formula": "Y2MgMnO6", "space_group": "P2_1/c", "property": "refractive index and optical absorption", "method": {"name": "r²SCAN+U by independent particles, moved to HSE06's gap, without excitons, local fields, phonons or spin–orbit coupling", "program": "dft", "known_error": "We have no test on magnets, and in our tests on 54 other crystals with direct gaps over 1.2 eV, it missed the refractive index measured below the gap by 3% on average."}, "notes": ["In a magnet one shift for all transitions is crude, and those within an ion's own shell, which colour many such crystals, are missing.", "The onsets share the error of HSE06's gap. In our tests on 44 magnetic insulators of 3d metals, HSE06 missed the measured gap, mostly an edge of absorption, by 0.7 eV on average, and was usually too wide.", "Coordinates of k are in the reciprocal axes of the conventional cell.", "The remaining notes are on the crystal's structure and ground state.", "In our tests on oxides, the gap in r²SCAN with a U missed measured ones by 0.5 eV on average, and was about as often too wide as too narrow.", "r²SCAN+U can choose the wrong magnetic order, or give one to a crystal that really has none."], "caution": "The crystal's structure or ground state is in some doubt; see the notes after the results.", "values": {"refractive_index_at_long_wavelengths": 2.11, "electronic_permittivity": 4.44, "refractive_index_at_589_nm": 2.17, "refractive_index_at_589_nm_by_polarisation": {"at 18° from c": 2.14, "at 17° from a": 2.18, "along b": 2.18}, "birefringence_at_long_wavelengths": 0.034, "birefringence_at_589_nm": 0.038, "abbe_number": 25, "onset_of_direct_absorption_at_1_per_μm_eV": 4.31, "onset_above_band_gap_eV": 0.25, "onset_of_direct_absorption_at_10_per_μm_eV": 4.55, "direct_absorption_at_589_nm_per_μm": 0, "efficiency_of_an_ideal_solar_cell_0.5_μm_thick_by_direct_absorption_percent": 0.0}, "structure": {"cell": {"a": 5.242, "b": 5.521, "c": 9.165, "beta": 124.85}, "sites": [["Y", "4e", 0.2319, 0.0665, 0.7488], ["Mg", "2a", 0, 0, 0], ["Mn", "2d", 0.5, 0, 0.5], ["O", "4e", 0.1545, 0.1888, 0.4489], ["O", "4e", 0.2595, 0.7093, 0.444], ["O", "4e", 0.3629, 0.0355, 0.2594]], "relaxed_in": "r²SCAN+U (U = 1.7 eV on Mn)", "starting_structure": "a calculated one from the Alexandria database"}, "ground_state": {"method": "r²SCAN+U", "program": "dft", "energy_above_hull_meV_per_atom": 0, "magnetic_order": "ferromagnetic", "kind_of_order_is_decided_in_this_method": false}, "notes_on_the_results": {"notes": ["Every transition is moved up by 1.24 eV, which makes the least direct gap 4.22 eV, as in HSE06. The band gap in HSE06 is 4.06 eV, and without phonons nothing is absorbed between the two.", "The transition across r²SCAN+U's least direct gap, at the zone-boundary point k = (0.5, 0.5, −0.5), is forbidden or nearly so: its Kane energy 2|p|²/m is under 0.01 eV. The first transition at that point whose mean Kane energy is 1 eV or more lies 1.06 eV higher.", "Some polarisation reaches 1 per μm at 4.30 eV, and at 4.40 eV all of them do, a spread of 0.10 eV. The first polarisation lies nearly perpendicular to the ab plane and the last at 6° from a, 87° apart.", "Up to 11 eV, the mean ε₂, smoothed, has peaks of 4.4 at 5.4 eV, 4.1 at 6.6 eV and 5.6 at 9.6 eV.", "The remaining notes are on the crystal's structure and ground state.", "The magnetic order is undecided, since the lowest states are too close to rank with confidence.", "The gap depends on the order: in r²SCAN+U and on the same k-points, another state, with opposed spins and no net moment, has a gap that is 0.16 eV wider."]}, "run_times": {"this_property": ["HSE06 single point with band energies (20 atoms, 36 k-points, bands at 7 k-points, spin-polarised): 59 s on 16 vCPUs (AMD EPYC).", "r²SCAN+U single point with independent-particle optics, 2 runs (20 atoms, 192 k-points, spin-polarised): 50 s (1 k-point for the optics, 60 empty bands) and 18 min (82 empty bands) on 16 vCPUs (AMD EPYC).", "Together these used 5.3 vCPU-hours."]}}